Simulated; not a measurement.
{"formula": "CaMnAgP", "space_group": "P4/nmm", "property": "plasma frequency and Fermi velocity", "method": {"name": "r²SCAN", "program": "The DFT code and BoltzTraP2 26.3.1", "known_error": "In our tests on 28 metals, its plasma frequencies missed the measured ones by 13% in the median and were mostly too high, most of all in the magnets Fe and FeSn, at 1.7 and 2.6 times the measured."}, "notes": ["BoltzTraP2 interpolated the bands from 1071 irreducible k-points. The sums over the Fermi surface are at 300 K, without spin–orbit coupling. The plasma frequency is Drude's, unscreened. All electrons are taken to have one mean free path λ, which isn't calculated. Correlations that make electrons heavier are left out.", "These are the figures of the magnetic order that is given, and can change much with that order.", "The remaining notes are on the crystal's structure and ground state.", "r²SCAN can give a metal moments that are too large, or that the real one lacks, and can choose the wrong order."], "values": {"plasma_frequency_eV": 2.91, "rms_fermi_velocity_1e5_m_per_s": 3.26, "resistivity_times_mean_free_path_1e-16_ohm_m2": 23.8, "lowest_plasma_frequency_eV": 1.79, "highest_plasma_frequency_eV": 3.34, "resistivity_times_mean_free_path_along_best_axis_1e-16_ohm_m2": 20.7, "resistivity_times_mean_free_path_along_worst_axis_1e-16_ohm_m2": 34.3}, "structure": {"origin_choice": 2, "cell": {"a": 3.875, "c": 10.659}, "sites": [["Ca", "2c", 0.25, 0.25, 0.2583], ["Mn", "2a", 0.75, 0.25, 0], ["Ag", "2b", 0.75, 0.25, 0.5], ["P", "2c", 0.25, 0.25, 0.8635]], "relaxed_in": "r²SCAN", "starting_structure": "a calculated one from the Alexandria database"}, "ground_state": {"method": "r²SCAN", "program": "dft", "energy_above_hull_meV_per_atom": 82, "magnetic_order": "antiferromagnetic"}, "notes_on_the_results": {"notes": ["The plasma frequency is 3.34 eV in the ab plane and 1.79 along c, with a root mean square of 2.91. On their own k-mesh, these sums have 0.61 states per eV and atom at the Fermi level.", "The resistivity times λ is 20.7 × 10⁻¹⁶ Ω m² in the ab plane and 34.3 along c, with a harmonic mean of 23.8."]}, "run_times": {"this_property": ["r²SCAN single point with band energies, 12 runs (16 atoms, 576 k-points, spin-polarised): from 53 s (bands at 180 k-points) to 96 s (bands at 320 k-points) on 16 vCPUs, summing to 14 min.", "BoltzTraP2, band interpolation and Boltzmann transport, 5 runs (16 atoms, 16 bands): from 11 s (84 irreducible k-points) to 29 s (1,071 irreducible k-points) on 4 vCPUs (AMD EPYC), summing to 86 s.", "Together these used 3.8 vCPU-hours."]}}